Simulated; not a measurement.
{"material": "5 layers of WS₂, stacked as AbA CaC BcB CaC AbA", "series": ["5 layers of WS₂: the stacking changes"], "method": "Plane-wave PAW DFT in VASP, with static nuclei and a dipole correction, for a free-standing stack. It's relaxed in r²SCAN+rVV10 at 380 eV and 12×12 k-points, and again in each of rev-vdW-DF2, optB86b-vdW and LDA, on that method's own lattice. The lattice is the lone layer's. HSE06-D3(BJ) gives single points on the r²SCAN+rVV10 structures, at 350 eV and 6×6 k-points. Levels are generalised Kohn–Sham ones, on the mesh and the lines of symmetry, or for HSE06 on its mesh and at the main method's edges and valleys. Spin–orbit coupling is left out unless it's named, and starts with spin were tried in r²SCAN+rVV10. Each layer's type of structure is assumed, and it may never have been made in that form. The stacking is chosen, and keeps its threefold symmetry. It needn't be the lowest. The FFT grids are set by hand, so that compared runs share them, and VASP warns wherever one is under its accurate size.", "definitions": "A stacking's letters are its planes' sites from the bottom, with capitals for the anions and a space between layers. Two layers are parallel if the sites run the same way from the first plane of each to its second. The binding energy is against the layers alone on the same lattice, per area of one interface, and a spacing is between the facing planes of atoms. The potential's step is the electrostatic potential in the vacuum above less that below, and so is positive where the dipole points up. An electron's vacuum level is that much higher below than above. The polarisation is the dipole per area, which is ε₀ times the step. The moved electrons are those that cross the middle of a gap as the layers are put together.", "known_errors": ["Against measurements, r²SCAN+rVV10's mean absolute error, as a share of their mean, is 16% for the steps of BN's and four dichalcogenides' parallel stacks of 2 to 6 layers (chiefly Wang et al., arXiv:2108.07659, and Cao et al., arXiv:2407.20303; 14 values, mostly too low; 18% in changes between like cases, with 13 of 16 the right way; mark met); 0.3% for hexagonal layers' lattice constants, against their bulk crystals' (11 values, mostly too high; 2.2% in changes between like cases, with 53 of 53 the right way; mark met); 1.6% for the distances between layers' middles, against their bulk crystals' (13 values, mostly too high; 3.4% in changes between like cases, with 67 of 67 the right way; mark met). The marks are our own, and were set beforehand.", "r²SCAN+rVV10's steps are 10% off measured ones in bilayers and 20% in thicker stacks, for BN and dichalcogenides. It puts MoS₂'s above those of WS₂, MoSe₂ and WSe₂, where the one study of all four puts it lowest.", "The LDA has no long-range dispersion. Its binding energies in an early sample of bilayers differ from r²SCAN+rVV10's by 34% (144 cases, mostly below, and 50% at worst).", "Band edges and gaps weren't checked against measurements. These methods' gaps, HSE06's included, are usually under a free layer's quasiparticle gap."], "layers": [{"layer": "WS₂", "structure": "trigonal prismatic (H)", "r²SCAN+rVV10": {"own_lattice_constant_A": 3.173, "strain_percent": 0.0, "size_of_its_own_step_V": 0.0}}], "each_layer_against_the_one_below": ["parallel", "parallel", "parallel", "parallel"], "lattice_constant_A": {"r²SCAN+rVV10": 3.173, "rev-vdW-DF2": 3.17, "optB86b-vdW": 3.168, "LDA": 3.131}, "binding_energy_meV_per_A2": {"r²SCAN+rVV10": 22.31, "LDA": 12.09}, "spacings_from_the_bottom_A": {"r²SCAN+rVV10": [3.13, 3.121, 3.121, 3.13], "rev-vdW-DF2": [3.051, 3.05, 3.05, 3.051], "optB86b-vdW": [3.068, 3.067, 3.067, 3.068], "LDA": [2.937, 2.944, 2.944, 2.937]}, "potential's_step_mV": {"r²SCAN+rVV10": 0.0, "rev-vdW-DF2": 0.0, "optB86b-vdW": 0.0, "LDA": 0.0, "HSE06-D3(BJ)": 0.0}, "methods_agree_on_its_sign": "too small to tell", "polarisation_pC_per_m": {"r²SCAN+rVV10": 0.0, "rev-vdW-DF2": 0.0, "optB86b-vdW": 0.0, "LDA": 0.0, "HSE06-D3(BJ)": 0.0}, "rise_of_the_mean_potential_at_the_atoms_from_each_layer_to_the_next_mV": {"r²SCAN+rVV10": [60.7, 55.0, -55.0, -60.7], "rev-vdW-DF2": [68.8, 60.9, -60.9, -68.8], "rev-vdW-DF2 with spin–orbit coupling": [68.5, 60.3, -60.3, -68.5], "optB86b-vdW": [64.2, 57.2, -57.2, -64.2], "LDA": [90.9, 77.8, -77.8, -90.9], "HSE06": [54.4, 49.2, -49.2, -54.4]}, "electrons_moved_up_across_each_gap_1e12_per_cm2": {"r²SCAN+rVV10": [-1.7, -1.71, 1.71, 1.7]}, "gap_eV": {"r²SCAN+rVV10": 1.256, "rev-vdW-DF2": 1.081, "rev-vdW-DF2 with spin–orbit coupling": 0.95, "optB86b-vdW": 1.112, "LDA": 0.958, "HSE06": 1.68}, "valence_and_conduction_edges_against_the_vacuum_above_eV": {"r²SCAN+rVV10": [-5.385, -4.128], "rev-vdW-DF2": [-5.429, -4.348], "rev-vdW-DF2 with spin–orbit coupling": [-5.423, -4.474], "optB86b-vdW": [-5.395, -4.283], "LDA": [-5.369, -4.41], "HSE06": [-5.581, -3.901]}, "their_places": {"r²SCAN+rVV10": ["Γ, with 8%, 26%, 31%, 26% and 8% on the layers from the bottom", "0.53 of the way from Γ to K, with 6%, 23%, 43%, 23% and 6% on the layers from the bottom"], "rev-vdW-DF2 with spin–orbit coupling": ["Γ, with 8%, 27%, 30%, 27% and 8% on the layers from the bottom", "0.53 of the way from Γ to K, with 5%, 22%, 44%, 22% and 5% on the layers from the bottom"], "HSE06": ["Γ, with 8%, 26%, 32%, 26% and 8% on the layers from the bottom", "K, with 0%, 0%, 100%, 0% and 0% on the layers from the bottom"]}, "r²SCAN+rVV10_structure": {"cell_A": [[2.7482, -1.5867, 0.0], [2.7482, 1.5867, 0.0], [0.0, 0.0, 43.0]], "fractional_positions": {"S": "0.0000 0.0000 0.1727; 0.0000 0.0000 0.2454; 0.6667 0.6667 0.3182; 0.6667 0.6667 0.3910; 0.3333 0.3333 0.4636; 0.3333 0.3333 0.5364; 0.6667 0.6667 0.6090; 0.6667 0.6667 0.6818; 0.0000 0.0000 0.7546; 0.0000 0.0000 0.8273", "W": "0.3333 0.3333 0.2091; 0.0000 0.0000 0.3546; 0.6667 0.6667 0.5000; 0.0000 0.0000 0.6454; 0.3333 0.3333 0.7909"}}, "run_times": ["r²SCAN+rVV10 relaxation in VASP, 3 runs (3 atoms): 62 to 98 s each on 8 vCPUs (AMD EPYC).", "r²SCAN+rVV10 relaxation in VASP (15 atoms): 618 s on 16 vCPUs (Intel Xeon).", "r²SCAN+rVV10 single point and bands in VASP (15 atoms): 362 s on 32 vCPUs (AMD EPYC).", "rev-vdW-DF2 relaxation in VASP, 3 runs (3 to 15 atoms): 80 to 454 s each on 8 vCPUs (AMD EPYC).", "rev-vdW-DF2 single point and bands in VASP (15 atoms): 282 s on 16 vCPUs (AMD EPYC).", "rev-vdW-DF2 single point and bands with spin–orbit coupling in VASP (15 atoms): 921 s on 32 vCPUs (AMD EPYC).", "optB86b-vdW relaxation in VASP, 3 runs (3 to 15 atoms): 68 to 682 s each on 8 vCPUs (AMD EPYC).", "optB86b-vdW single point and bands in VASP (15 atoms): 263 s on 16 vCPUs (AMD EPYC).", "LDA relaxation in VASP, 3 runs (3 to 15 atoms): 35 to 755 s each on 8 vCPUs (AMD EPYC).", "LDA single point and bands in VASP (15 atoms): 230 s on 16 vCPUs (AMD EPYC).", "r²SCAN+rVV10 single points with spin in VASP (15 atoms): 1,288 s on 16 vCPUs (AMD EPYC).", "r²SCAN+rVV10 single points of the layers, together and alone, in VASP (15 atoms): 494 s on 16 vCPUs (AMD EPYC).", "HSE06-D3(BJ) single point in VASP (15 atoms): 1,121 s on 32 vCPUs (AMD EPYC)."]}